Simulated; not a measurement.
{"formula": "C12H12Cl4N2Pd", "space_group": "P-1", "property": "effective masses", "method": {"name": "r²SCAN+rVV10 without spin–orbit coupling or phonons, as the bare bands' conductivity masses, averaged over each edge's carriers at 300 K", "program": "The DFT code and BoltzTraP2 26.3.1"}, "notes": ["A carrier's mass is the harmonic mean over directions.", "The distance to the next band is the least at one k-point, among the states within 0.1 eV of the edge.", "Coordinates of k are in the reciprocal axes of the conventional cell."], "caution": "Some of these results are doubtful; see the notes after them.", "structure": {"cell": {"a": 6.682, "b": 7.163, "c": 8.048, "alpha": 71.41, "beta": 74.4, "gamma": 78.68}, "sites": [["N", "2i", 0.2104, 0.536, 0.7232], ["H", "2i", 0.1287, 0.7168, 0.4873], ["H", "2i", 0.152, 0.6481, 0.7839], ["H", "2i", 0.2696, 0.4545, 0.3284], ["H", "2i", 0.3001, 0.3523, 0.9533], ["H", "2i", 0.4501, 0.1394, 0.3225], ["H", "2i", 0.4542, 0.0766, 0.8154], ["Pd", "1a", 0, 0, 0], ["C", "2i", 0.1985, 0.5704, 0.5518], ["C", "2i", 0.2777, 0.424, 0.4674], ["C", "2i", 0.2976, 0.3632, 0.8169], ["C", "2i", 0.3711, 0.2402, 0.5591], ["C", "2i", 0.3793, 0.212, 0.7383], ["C", "2i", 0.4572, 0.0924, 0.4632], ["Cl", "2i", 0.079, 0.0592, 0.2417], ["Cl", "2i", 0.2481, 0.7217, 0.0238]], "relaxed_in": "r²SCAN+rVV10", "starting_structure": "a measured one from the Crystallography Open Database"}, "values": {"electron_mass_mₑ": 1.1, "electron_masses_by_direction_mₑ": {"at 25° from b": 0.52, "at 14° from [11−1]": 2.0, "at 6° from [101]": 3.5}, "electron_density_of_states_mass_mₑ": 1.4, "effective_density_of_conduction_states_at_300_K_per_cm3": 4.2e+19, "conduction_bottom_at": "zone-boundary point k = (0, 0, 0.5)", "distance_to_the_next_conduction_band_eV": 0.56, "hole_mass_mₑ": 4.0, "hole_masses_by_direction_mₑ": {"at 11° from [10−1]": 1.7, "at 3° from b": 9.8, "at 19° from [1−11]": 18}, "hole_density_of_states_mass_mₑ": 6.6, "effective_density_of_valence_states_at_300_K_per_cm3": 4.2e+20, "valence_top_at": "zone-boundary point k = (0, 0.5, 0.5)", "distance_to_the_next_valence_band_eV": 0.04}, "ground_state": {"method": "r²SCAN+rVV10", "program": "dft", "energy_above_hull_meV_per_atom": 179, "magnetic_order": "none"}, "notes_on_the_results": {"notes": ["The gap of these bands, 1.36 eV, is well under HSE06's with spin–orbit coupling, 2.27, so their edges may be other states than the real ones, or have other shapes.", "The remaining notes are on the crystal's structure and ground state.", "In our tests on crystals of molecules, so narrow a gap in r²SCAN+rVV10 was typically 25 to 40% narrower than HSE06's."], "on_the_method": {"known_error": "We have no test on crystals of molecules or on bands as narrow as its holes', whose masses depend strongly on the functional, and whose real carriers often hop as small polarons."}}, "run_times": {"this_property": ["r²SCAN+rVV10 single point with band energies, 5 runs (31 atoms, 36 k-points): from 10 s (bands at 86 k-points) to 22 s (bands at 320 k-points) on 16 vCPUs (AMD EPYC), summing to 74 s.", "BoltzTraP2, band interpolation and Boltzmann transport (31 atoms, 5 bands, 614 irreducible k-points): 8 s on 4 vCPUs (AMD EPYC).", "Together these used 20 vCPU-minutes."]}}